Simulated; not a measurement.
{"formula": "Mg2Rh5ZnSi2", "space_group": "P4/mbm", "property": "relaxed structure and formation energy", "method": {"name": "r²SCAN", "program": "dft", "known_error": "On alloys and other crystals with few anions or none in our tests, it missed measured formation enthalpies by 0.05 eV per atom and volumes by 1.5% on average. Its competing phases and elements may have used any of our builds. Put on one zero, their energies agreed within 0.13 meV per atom in nine of ten, but about one magnetic run in fifty ended in another state."}, "notes": ["A learned potential took the relaxation's first steps, and DFT finished it. No distortion of lower symmetry was looked for, except any that an order of spins or orbitals brings, so the crystal may be unstable against one.", "The hull is built from a list of measured and predicted phases of these elements, in the same method. Most of those were relaxed by a learned potential and then loosely by DFT, which in a few left the potential's cell as it was.", "In our tests the cohesive energies of 22 transition metals missed by 0.4 eV per atom on average, and a compound carries its elements' errors in proportion.", "The states at the Fermi level are averaged over about 0.1 eV.", "A label such as Rh1 counts that element's sites, in the structure's order.", "The formation energy is relative to hcp Mg, fcc Rh, hcp Zn and diamond Si.", "Our list of phases has no other structure of this formula, so none was compared."], "structure": {"cell": {"a": 9.597, "c": 3.142}, "sites": [["Mg", "4g", 0.1708, 0.6708, 0], ["Rh", "2c", 0, 0.5, 0.5], ["Rh", "8j", 0.072, 0.2031, 0.5], ["Zn", "2a", 0, 0, 0], ["Si", "4g", 0.3683, 0.8683, 0]], "relaxed_in": "r²SCAN", "before_relaxation": {"source": "a calculated one from the Alexandria database", "space_group": "P4/mbm", "cell": {"a": 9.683, "c": 3.173}, "sites": [["Mg", "4g", 0.1711, 0.6711, 0], ["Rh", "2c", 0, 0.5, 0.5], ["Rh", "8j", 0.0717, 0.2034, 0.5], ["Zn", "2a", 0, 0, 0], ["Si", "4g", 0.3686, 0.8686, 0]]}}, "values": {"formation_energy_eV_per_atom": -0.735, "energy_above_hull_meV_per_atom": 24, "cohesive_energy_eV_per_atom": 4.88, "band_gap_eV": 0.0, "states_at_fermi_level_per_eV_per_atom": 0.27, "unenhanced_sommerfeld_coefficient_mJ_per_K2_per_mol_of_atoms": 0.64, "density_g_per_cm3": 7.86, "volume_Å3_per_atom": 14.47, "magnetic_order": "none", "dimensions_of_bonding": 3, "is_polar": false, "nearest_neighbours_Å": {"Rh–Si": 2.3, "Rh–Zn": 2.6, "Mg–Si": 2.68}, "neighbours": {"Mg": "3 Si (1 at 2.68 and 2 at 2.93 Å), 10 Rh (2 at 2.80, 4 at 2.94 and 4 at 3.06 Å) and 2 Mg at 3.14 Å", "Rh1": "4 Si at 2.38 Å, 4 Mg at 2.80 Å and 4 Rh at 2.93 Å", "Rh2": "2 Si at 2.30 Å (86° apart), 2 Zn at 2.60 Å, 6 Rh at 2.92 to 3.14 Å and 4 Mg (2 at 2.94 and 2 at 3.06 Å)", "Zn": "8 Rh at 2.60 Å [cube]", "Si": "6 Rh (4 at 2.30 and 2 at 2.38 Å) and 3 Mg (1 at 2.68 and 2 at 2.93 Å)"}, "shortest_distances_of_other_pairs_Å": {"Zn–Zn": 3.14, "Si–Si": 3.14, "Mg–Zn": 3.56, "Zn–Si": 3.75}, "lowest_mixture_of_other_formulas": [{"formula": "MgRh2Si", "space_group": "Fm-3m", "share_of_atoms": 0.4, "formation_energy_eV_per_atom": -0.799, "structure_is_from": "the Materials Project"}, {"formula": "Mg2Rh3Si", "space_group": "Cmmm", "share_of_atoms": 0.3, "formation_energy_eV_per_atom": -0.768, "structure_is_from": "Alexandria"}, {"formula": "Rh3Zn2Si", "space_group": "Cmmm", "share_of_atoms": 0.3, "formation_energy_eV_per_atom": -0.696, "structure_is_from": "Alexandria"}], "energy_above_that_mixture_meV_per_atom": 24}, "notes_on_the_results": {"notes": ["No lower state came from starting with parallel spins.", "Its electrons could fill whole bands, but these overlap the next by at least 1.61 eV."]}, "run_times": {"relaxation_and_ground_state": ["The learned potential PET-MAD, first guess at the structure, which DFT may not use (20 atoms): 10 s on 4 vCPUs (Intel Xeon).", "r²SCAN single point, 4 runs (20 atoms): from 10 s (108 k-points, light settings) to 59 s (32 k-points, spin-polarised) on 4 vCPUs, summing to 1.8 min.", "r²SCAN single point (20 atoms, 324 k-points): 30 s on 16 vCPUs (Intel Xeon).", "r²SCAN relaxation (20 atoms, 126 k-points, 5 steps): 8 s on 16 vCPUs (AMD EPYC).", "r²SCAN single point with band energies (20 atoms, 144 k-points, bands at 108 k-points): 11 s on 16 vCPUs (AMD EPYC).", "Together these used 21 vCPU-minutes."]}}